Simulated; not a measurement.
{"formula": "Tb2CoGa8", "space_group": "P4/mmm", "property": "surface energy and work function", "of": {"face": "(0 0 1)", "terminations": ["2 Ga, with Co at 1.27 Å beneath it as cut", "TbGa, with 2 Ga at 2.16 Å beneath it as cut"]}, "method": {"name": "r²SCAN on a slab", "program": "our DFT code", "known_error": "In our r²SCAN tests, work functions were 0.2 eV too low on average and up to 0.7 (37 faces of 16 crystals), and five elements' mean surface energies within 21% of measurement; compounds' are untested."}, "notes": ["The surface stress is rough: in our test on one face of a metal, it went from 0.8 to 1.9 N/m with the mesh and the thickness.", "The cut breaks 22.6 Ga–Ga (2.95 Å) and 22.6 Tb–Ga (2.97 Å) bonds per nm², for the two new faces together.", "The slab's two sides differ, so its energy and stress are their means, and any pair of numbers is in the order of the terminations.", "The slab is bare and stoichiometric. A learned potential (PET-OMat) chose its cut and starting positions, from which r²SCAN relaxed it, with its middle held. A reconstruction may have been missed, and no other thickness was tried.", "The remaining notes are on the crystal's structure and ground state.", "Tb is calculated as trivalent, with its 4f electrons held in the core, so their moment and levels are left out. Its PAW file is pslibrary's, regenerated with an added f projector that was set by agreement with VASP.", "r²SCAN puts the magnetic metals Cr, Fe and Co too low in energy beside many of their compounds, so one that has been made can seem unstable, most of all where that element is among its competing phases."], "structure": {"cell": {"a": 4.206, "c": 11.027}, "sites": [["Tb", "2g", 0, 0, 0.3055], ["Co", "1a", 0, 0, 0], ["Ga", "2e", 0, 0.5, 0.5], ["Ga", "2h", 0.5, 0.5, 0.3024], ["Ga", "4i", 0, 0.5, 0.1151]], "relaxed_in": "r²SCAN", "starting_structure": "a calculated one from the Materials Project", "slab": {"atoms": 11, "thickness_A": 11.0, "surface_cell": {"a": 4.21, "b": 4.21, "gamma": 90.0}}}, "values": {"mean_surface_energy_J_per_m2": 1.2, "work_function_eV": [4.11, 3.08], "mean_tensile_surface_stress_averaged_over_directions_N_per_m": 2.0, "outer_atoms_move_out_from_slab_middle_A": [{"Ga": 0.0}, {"Ga": -0.2, "Tb": 0.02}]}, "ground_state": {"method": "r²SCAN", "program": "our DFT code", "energy_above_hull_meV_per_atom": 18, "magnetic_order_without_4f_moments": "none"}, "notes_on_the_results": {"notes": ["Another cut of this face gives 1.03 J/m², as the mean of its two sides."]}, "run_times": {"this_property": ["The learned potential PET-OMat, first guess at the structure, which DFT may not use (11 atoms): 9 s on 4 vCPUs (AMD EPYC).", "The learned potential PET-OMat, screening and relaxations of candidate slabs, 3 runs (at most 112 atoms): from 29 s (1 face) to 6.7 min (12 faces) on 16 vCPUs (AMD EPYC), summing to 8.4 min.", "Our DFT code, r²SCAN relaxation in a fixed cell, 4 runs (cell with vacuum): from 9 s (11 atoms, 81 k-points, 5 steps) to 2.9 min (55 atoms, 21 k-points, 6 steps) on 16 vCPUs, summing to 5.4 min.", "Our DFT code, r²SCAN single point, 5 runs: from 10 s (11 atoms, 1,014 k-points) to 2.1 min (55 atoms, 40 k-points, cell with vacuum) on 16 vCPUs, summing to 4.9 min.", "Our DFT code, r²SCAN single point, 2 runs (11 atoms, 169 k-points, cell with vacuum): 19 s each on 4 vCPUs (AMD EPYC).", "Together these used 5.0 vCPU-hours.", "These runs were for 4 cuts of its faces together."]}}